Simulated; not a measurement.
{"formula": "Sr2DyNbO6", "space_group": "P2_1/c", "property": "band gap under pressure", "method": {"name": "r²SCAN, from cells of slightly less and more volume with the shape and atoms relaxed, at 0 K", "program": "our DFT code", "known_error": "In our tests of r²SCAN on nine mostly stiff crystals without moments, the gap's dE/d ln V was on average 1.0 eV from the measured one and its dE/dP 7 meV per GPa, though a soft crystal's error per GPa can be many times that; none of those tests used our PAW files with 4f in the core."}, "notes": ["With 4f held in the core, the band edges are those of the other electrons, and the real crystal may have a 4f level between them.", "The remaining notes are on the crystal's structure and ground state.", "Dy is calculated as trivalent, with its 4f electrons held in the core, so their moment and levels are left out. Its PAW file is pslibrary's, regenerated with an added f projector that was set by agreement with VASP.", "The gap in r²SCAN is usually too narrow, but the 4f levels that are left out, above all Pr's and Tb's, can really lie inside a wide gap, and make the real one narrower still."], "values": {"gap_slope_with_pressure_meV_per_GPa": 15.0, "gap_slope_with_log_volume_eV": -2.25, "least_direct_gap_slope_with_log_volume_eV": -2.84, "hydrostatic_bulk_modulus_GPa": 150}, "structure": {"cell": {"a": 5.806, "b": 5.887, "c": 10.067, "beta": 125.01}, "sites": [["Sr", "4e", 0.2583, 0.0375, 0.7496], ["Dy", "2a", 0, 0, 0], ["Nb", "2d", 0.5, 0, 0.5], ["O", "4e", 0.1837, 0.0243, 0.2654], ["O", "4e", 0.2676, 0.6968, 0.0416], ["O", "4e", 0.351, 0.2253, 0.0453]], "relaxed_in": "r²SCAN", "starting_structure": "a calculated one from the Open Quantum Materials Database"}, "ground_state": {"method": "r²SCAN", "program": "our DFT code", "energy_above_hull_meV_per_atom": 0, "band_gap_eV": 3.83, "magnetic_order_without_4f_moments": "none"}, "notes_on_the_results": {"notes": ["With 2% less and more volume (steps of 0.02 in ln V), and the shape and atoms relaxed, the pressure changes by +3.12 and −2.86 GPa, which is a bulk modulus of 150 GPa. Each 1% of volume changes a by 0.33%, b by 0.33% and c by 0.33%, and the angles too.", "The r²SCAN gap changes by +44 meV when squeezed and by −46 meV when stretched, so dE/d ln V is −2.25 eV and dE/dP is 15.0 meV per GPa.", "The least direct gap changes by +56 meV when squeezed and by −57 meV when stretched, so its dE/d ln V is −2.84 eV and its dE/dP is 19.0 meV per GPa."]}, "run_times": {"this_property": ["Our DFT code, r²SCAN relaxation in a fixed cell, 9 runs (20 atoms, 150 k-points): from 15 s (1 step) to 24 s (4 steps) on 16 vCPUs (AMD EPYC), summing to 2.9 min.", "Our DFT code, r²SCAN single point with band energies, 3 runs (20 atoms, 36 k-points, bands at 60 k-points): 11 to 13 s each on 16 vCPUs (AMD EPYC), summing to 35 s.", "Together these used 55 vCPU-minutes."]}}